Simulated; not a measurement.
{"material": "amorphous Al₀.₅Ca₀.₅O₀.₇₆N₀.₃₃ on GaN", "family": "amorphous insulators on GaN and silicon carbide", "design": {"channel": "GaN", "host": "Ca", "guest": "Al", "share": 0.5, "nitrogen": 0.3}, "what": "one periodic stack of amorphous Al₀.₅Ca₀.₅O₀.₇₆N₀.₃₃ and GaN(0001), with two interfaces", "formula": "Al31Ca31Ga120H18N143O52", "method": "Quenched from the melt with the learned potential PET-MAD, and partly relaxed in r²SCAN with the channel's inner planes held. The barriers use this stack's line-up, HSE06 edges for the channel, and dielectric-dependent PBE0 edges for the vibrating glass. The channel is two mirrored halves, whose backs are capped with hydrogen and face each other across a gap.", "check_against_measurements": {"summary": "Barriers for holes were compared with 18 photoemission values from three groups, mostly of simple oxides on GaN. A change of insulator within one group's values was 0.63 eV off, against 1.03 eV for predicting no change, but among the metal oxides alone it was hardly better than predicting no change. Barriers for electrons failed the same check (1.6 eV off, no better than no change), and oxynitrides, the interface's own dipole and the other properties are unchecked.", "properties": {"barrier for holes": {"bar": "missed, with an error in a change of 0.63 eV, where 0.5 was allowed and predicting no change gives 1.03", "least_change_taken_as_resolved": "0.65 eV"}}, "failed": {"barrier for electrons": "an error in a change of 1.63 eV, against a bar of 0.50 and 1.60 for predicting no change"}}, "known_limit": "Against 12 measured cases on GaN and SiC, ten of this method's conduction edges were within about 0.8 eV, as often high as low. MgO's was about 3 eV too low, and that of an oxide of Al and Ti 1.5 eV too high. So a change in the barrier for electrons between insulators was no better than predicting none.", "caveats": ["By our own rule, a cell is partly crystallised if its cations' strongest Bragg peak is over half a perfect crystal's. Glassy ones have 0.15 to 0.4 of it, and some lie between.", "The hybrid's gaps of these glasses can miss those of real films by about 2 eV either way. Silica's is 9.9 eV against a measured 8.9 (Afanas'ev and Stesmans, 2000), and MgO's barriers on GaN are 2.3 eV for holes and 0.1 for electrons, against a measured 1.2 and 2.8 (Supardan and colleagues, 2019)."], "against_photoemission": "This very pair wasn't compared. In the check's Al₂O₃ on GaN, the insulator's conduction edge over the channel's valence edge is 0.13 eV above the median of 3 series of measurements (whose values span 0.8 eV), and the barrier for holes is within 0.1 eV of the median of 2 series of measurements (whose values span 0.8 eV). In the check's Al₀.₆₄Ti₀.₃₆O₁.₆₈ on GaN, the insulator's conduction edge over the channel's valence edge is 1.55 eV above one group's measured value, and the barrier for holes is 0.66 eV above one group's measured value. Nitrogen moves the valence edge, and this design may miss by another amount.", "quench_ps": 13.8, "partly_crystallised": false, "strongest_bragg_peak_of_the_cations": 0.245, "barriers_ev": {"electrons": 1.709, "holes": -0.507}, "r2scan_gap_at_one_k_point_ev": 0.817, "largest_force_left_ev_angstrom": 0.058, "structure_from_learned_potential": {"lattice_angstrom": [[9.567, 5.524, 0.0], [-9.567, 5.524, 0.0], [0.0, 0.0, 48.938]], "sites_fractional": [["Ga", 0.9953, 0.5029, 0.5711], ["Ga", 0.1627, 0.8353, 0.574], ["Ga", 0.0043, 0.0033, 0.5747], ["Ga", 0.1635, 0.333, 0.5736], ["Ga", 0.3301, 0.6685, 0.5647], ["Ga", 0.3332, 0.171, 0.5735], ["Ga", 0.4966, 0.4996, 0.576], ["Ga", 0.6608, 0.8312, 0.579], ["Ga", 0.4922, 0.0046, 0.5767], ["Ga", 0.6659, 0.3437, 0.5725], ["Ga", 0.8305, 0.6693, 0.5741], ["Ga", 0.8328, 0.1687, 0.5639], ["N", 0.1647, 0.6705, 0.5588], ["N", 0.3299, 0.0013, 0.561], ["N", 0.1655, 0.168, 0.5595], ["N", 0.3314, 0.5012, 0.5599], ["N", 0.4998, 0.839, 0.5623], ["N", 0.4963, 0.3364, 0.5594], ["N", 0.6615, 0.6693, 0.5617], ["N", 0.8285, 0.9975, 0.5612], ["N", 0.6636, 0.1699, 0.5611], ["N", 0.8321, 0.5061, 0.5585], ["N", 0.9974, 0.835, 0.56], ["N", 0.9996, 0.3371, 0.559], ["Ga", 0.1648, 0.6679, 0.5188], ["Ga", 0.3325, 0.0003, 0.5209], ["Ga", 0.1666, 0.1659, 0.5204], ["Ga", 0.3341, 0.4978, 0.5196], ["Ga", 0.5038, 0.837, 0.5205], ["Ga", 0.4988, 0.3338, 0.5203], ["Ga", 0.6658, 0.6666, 0.5216], ["Ga", 0.833, 0.9962, 0.5202], ["Ga", 0.6635, 0.1673, 0.5197], ["Ga", 0.8325, 0.5013, 0.5196], ["Ga", 0.9993, 0.8331, 0.5206], ["Ga", 0.0027, 0.3359, 0.5189], ["N", 0.0, 0.5, 0.5072], ["N", 0.1667, 0.8333, 0.5072], ["N", 0.0, 0.0, 0.5072], ["N", 0.1667, 0.3333, 0.5072], ["N", 0.3333, 0.6667, 0.5072], ["N", 0.3333, 0.1667, 0.5072], ["N", 0.5, 0.5, 0.5072], ["N", 0.6667, 0.8333, 0.5072], ["N", 0.5, 0.0, 0.5072], ["N", 0.6667, 0.3333, 0.5072], ["N", 0.8333, 0.6667, 0.5072], ["N", 0.8333, 0.1667, 0.5072], ["Ga", 0.0, 0.5, 0.4672], ["Ga", 0.1667, 0.8333, 0.4672], ["Ga", 0.0, 0.0, 0.4672], ["Ga", 0.1667, 0.3333, 0.4672], ["Ga", 0.3333, 0.6667, 0.4672], ["Ga", 0.3333, 0.1667, 0.4672], ["Ga", 0.5, 0.5, 0.4672], ["Ga", 0.6667, 0.8333, 0.4672], ["Ga", 0.5, 0.0, 0.4672], ["Ga", 0.6667, 0.3333, 0.4672], ["Ga", 0.8333, 0.6667, 0.4672], ["Ga", 0.8333, 0.1667, 0.4672], ["N", 0.1667, 0.6667, 0.4541], ["N", 0.3333, 1.0, 0.4541], ["N", 0.1667, 0.1667, 0.4541], ["N", 0.3333, 0.5, 0.4541], ["N", 0.5, 0.8333, 0.4541], ["N", 0.5, 0.3333, 0.4541], ["N", 0.6667, 0.6667, 0.4541], ["N", 0.8333, 1.0, 0.4541], ["N", 0.6667, 0.1667, 0.4541], ["N", 0.8333, 0.5, 0.4541], ["N", 0.0, 0.8333, 0.4541], ["N", 1.0, 0.3333, 0.4541], ["Ga", 0.1667, 0.6667, 0.4141], ["Ga", 0.3333, 1.0, 0.4141], ["Ga", 0.1667, 0.1667, 0.4141], ["Ga", 0.3333, 0.5, 0.4141], ["Ga", 0.5, 0.8333, 0.4141], ["Ga", 0.5, 0.3333, 0.4141], ["Ga", 0.6667, 0.6667, 0.4141], ["Ga", 0.8333, 1.0, 0.4141], ["Ga", 0.6667, 0.1667, 0.4141], ["Ga", 0.8333, 0.5, 0.4141], ["Ga", 0.0, 0.8333, 0.4141], ["Ga", 1.0, 0.3333, 0.4141], ["N", 0.0, 0.5, 0.401], ["N", 0.1667, 0.8333, 0.401], ["N", 0.0, 0.0, 0.401], ["N", 0.1667, 0.3333, 0.401], ["N", 0.3333, 0.6667, 0.401], ["N", 0.3333, 0.1667, 0.401], ["N", 0.5, 0.5, 0.401], ["N", 0.6667, 0.8333, 0.401], ["N", 0.5, 0.0, 0.401], ["N", 0.6667, 0.3333, 0.401], ["N", 0.8333, 0.6667, 0.401], ["N", 0.8333, 0.1667, 0.401], ["Ga", 0.0, 0.5, 0.361], ["Ga", 0.1667, 0.8333, 0.361], ["Ga", 0.0, 0.0, 0.361], ["Ga", 0.1667, 0.3333, 0.361], ["Ga", 0.3333, 0.6667, 0.361], ["Ga", 0.3333, 0.1667, 0.361], ["Ga", 0.5, 0.5, 0.361], ["Ga", 0.6667, 0.8333, 0.361], ["Ga", 0.5, 0.0, 0.361], ["Ga", 0.6667, 0.3333, 0.361], ["Ga", 0.8333, 0.6667, 0.361], ["Ga", 0.8333, 0.1667, 0.361], ["N", 0.1667, 0.6667, 0.348], ["N", 0.3333, 1.0, 0.348], ["N", 0.1667, 0.1667, 0.348], ["N", 0.3333, 0.5, 0.348], ["N", 0.5, 0.8333, 0.348], ["N", 0.5, 0.3333, 0.348], ["N", 0.6667, 0.6667, 0.348], ["N", 0.8333, 1.0, 0.348], ["N", 0.6667, 0.1667, 0.348], ["N", 0.8333, 0.5, 0.348], ["N", 0.0, 0.8333, 0.348], ["N", 1.0, 0.3333, 0.348], ["H", 0.3333, 1.0, 0.3271], ["H", 0.1667, 0.1667, 0.3271], ["H", 0.3333, 0.5, 0.3271], ["H", 0.5, 0.8333, 0.3271], ["H", 0.6667, 0.6667, 0.3271], ["H", 0.6667, 0.1667, 0.3271], ["H", 0.8333, 0.5, 0.3271], ["H", 0.0, 0.8333, 0.3271], ["H", 1.0, 0.3333, 0.3271], ["Ga", 0.0046, 0.5001, 0.9971], ["Ga", 0.1847, 0.832, 0.0004], ["Ga", 0.0166, 0.0063, 0.9983], ["Ga", 0.1691, 0.3398, 0.9983], ["Ga", 0.3339, 0.6886, 0.0006], ["Ga", 0.3409, 0.172, 0.0016], ["Ga", 0.505, 0.5019, 0.0097], ["Ga", 0.661, 0.8242, 0.9994], ["Ga", 0.4923, 0.9942, 0.0031], ["Ga", 0.6818, 0.34, 0.9961], ["Ga", 0.8419, 0.6736, 0.9995], ["Ga", 0.8223, 0.1483, 0.9953], ["N", 0.1623, 0.6601, 0.0156], ["N", 0.3358, 0.0068, 0.0148], ["N", 0.1752, 0.1756, 0.0131], ["N", 0.3394, 0.5138, 0.0118], ["N", 0.5071, 0.838, 0.015], ["N", 0.5092, 0.3358, 0.0132], ["N", 0.6729, 0.6683, 0.0147], ["N", 0.8377, 0.9912, 0.0106], ["N", 0.6654, 0.1635, 0.0115], ["N", 0.8405, 0.5047, 0.0122], ["N", 0.0161, 0.8395, 0.0117], ["N", 0.9924, 0.3236, 0.0104], ["Ga", 0.1647, 0.665, 0.0541], ["Ga", 0.3329, 0.0002, 0.0543], ["Ga", 0.167, 0.1675, 0.0529], ["Ga", 0.3309, 0.5016, 0.0535], ["Ga", 0.5011, 0.8335, 0.0542], ["Ga", 0.5019, 0.3309, 0.0539], ["Ga", 0.6705, 0.6699, 0.0544], ["Ga", 0.8346, 0.9999, 0.0517], ["Ga", 0.668, 0.1672, 0.0521], ["Ga", 0.835, 0.5006, 0.052], ["Ga", 0.0028, 0.8347, 0.0522], ["Ga", 0.9977, 0.332, 0.0513], ["N", 0.0, 0.5, 0.0661], ["N", 0.1667, 0.8333, 0.0661], ["N", 0.0, 0.0, 0.0661], ["N", 0.1667, 0.3333, 0.0661], ["N", 0.3333, 0.6667, 0.0661], ["N", 0.3333, 0.1667, 0.0661], ["N", 0.5, 0.5, 0.0661], ["N", 0.6667, 0.8333, 0.0661], ["N", 0.5, 0.0, 0.0661], ["N", 0.6667, 0.3333, 0.0661], ["N", 0.8333, 0.6667, 0.0661], ["N", 0.8333, 0.1667, 0.0661], ["Ga", 0.0, 0.5, 0.1061], ["Ga", 0.1667, 0.8333, 0.1061], ["Ga", 0.0, 0.0, 0.1061], ["Ga", 0.1667, 0.3333, 0.1061], ["Ga", 0.3333, 0.6667, 0.1061], ["Ga", 0.3333, 0.1667, 0.1061], ["Ga", 0.5, 0.5, 0.1061], ["Ga", 0.6667, 0.8333, 0.1061], ["Ga", 0.5, 0.0, 0.1061], ["Ga", 0.6667, 0.3333, 0.1061], ["Ga", 0.8333, 0.6667, 0.1061], ["Ga", 0.8333, 0.1667, 0.1061], ["N", 0.1667, 0.6667, 0.1192], ["N", 0.3333, 1.0, 0.1192], ["N", 0.1667, 0.1667, 0.1192], ["N", 0.3333, 0.5, 0.1192], ["N", 0.5, 0.8333, 0.1192], ["N", 0.5, 0.3333, 0.1192], ["N", 0.6667, 0.6667, 0.1192], ["N", 0.8333, 1.0, 0.1192], ["N", 0.6667, 0.1667, 0.1192], ["N", 0.8333, 0.5, 0.1192], ["N", 0.0, 0.8333, 0.1192], ["N", 1.0, 0.3333, 0.1192], ["Ga", 0.1667, 0.6667, 0.1592], ["Ga", 0.3333, 1.0, 0.1592], ["Ga", 0.1667, 0.1667, 0.1592], ["Ga", 0.3333, 0.5, 0.1592], ["Ga", 0.5, 0.8333, 0.1592], ["Ga", 0.5, 0.3333, 0.1592], ["Ga", 0.6667, 0.6667, 0.1592], ["Ga", 0.8333, 1.0, 0.1592], ["Ga", 0.6667, 0.1667, 0.1592], ["Ga", 0.8333, 0.5, 0.1592], ["Ga", 0.0, 0.8333, 0.1592], ["Ga", 1.0, 0.3333, 0.1592], ["N", 0.0, 0.5, 0.1723], ["N", 0.1667, 0.8333, 0.1723], ["N", 0.0, 0.0, 0.1723], ["N", 0.1667, 0.3333, 0.1723], ["N", 0.3333, 0.6667, 0.1723], ["N", 0.3333, 0.1667, 0.1723], ["N", 0.5, 0.5, 0.1723], ["N", 0.6667, 0.8333, 0.1723], ["N", 0.5, 0.0, 0.1723], ["N", 0.6667, 0.3333, 0.1723], ["N", 0.8333, 0.6667, 0.1723], ["N", 0.8333, 0.1667, 0.1723], ["Ga", 0.0, 0.5, 0.2123], ["Ga", 0.1667, 0.8333, 0.2123], ["Ga", 0.0, 0.0, 0.2123], ["Ga", 0.1667, 0.3333, 0.2123], ["Ga", 0.3333, 0.6667, 0.2123], ["Ga", 0.3333, 0.1667, 0.2123], ["Ga", 0.5, 0.5, 0.2123], ["Ga", 0.6667, 0.8333, 0.2123], ["Ga", 0.5, 0.0, 0.2123], ["Ga", 0.6667, 0.3333, 0.2123], ["Ga", 0.8333, 0.6667, 0.2123], ["Ga", 0.8333, 0.1667, 0.2123], ["N", 0.1667, 0.6667, 0.2254], ["N", 0.3333, 1.0, 0.2254], ["N", 0.1667, 0.1667, 0.2254], ["N", 0.3333, 0.5, 0.2254], ["N", 0.5, 0.8333, 0.2254], ["N", 0.5, 0.3333, 0.2254], ["N", 0.6667, 0.6667, 0.2254], ["N", 0.8333, 1.0, 0.2254], ["N", 0.6667, 0.1667, 0.2254], ["N", 0.8333, 0.5, 0.2254], ["N", 0.0, 0.8333, 0.2254], ["N", 1.0, 0.3333, 0.2254], ["H", 0.3333, 1.0, 0.2462], ["H", 0.1667, 0.1667, 0.2462], ["H", 0.3333, 0.5, 0.2462], ["H", 0.5, 0.8333, 0.2462], ["H", 0.6667, 0.6667, 0.2462], ["H", 0.6667, 0.1667, 0.2462], ["H", 0.8333, 0.5, 0.2462], ["H", 0.0, 0.8333, 0.2462], ["H", 1.0, 0.3333, 0.2462], ["Ca", 0.0191, 0.4243, 0.6444], ["Ca", 0.0727, 0.0508, 0.832], ["Al", 0.404, 0.3511, 0.9003], ["O", 0.6634, 0.8072, 0.8101], ["Ca", 0.8178, 0.6918, 0.8196], ["O", 0.8311, 0.8523, 0.6612], ["O", 0.8471, 0.2646, 0.708], ["O", 0.0006, 0.5253, 0.6073], ["O", 0.0529, 0.5733, 0.7072], ["Al", 0.7932, 0.9168, 0.7848], ["N", 0.9574, 0.6195, 0.7981], ["Ca", 0.268, 0.0052, 0.9237], ["Ca", 0.4666, 0.4569, 0.6819], ["Ca", 0.5556, 0.8072, 0.7222], ["O", 0.8496, 0.7697, 0.7116], ["O", 0.1755, 0.9988, 0.797], ["O", 0.512, 0.1083, 0.8391], ["N", 0.0473, 0.5298, 0.9596], ["Ca", 0.3072, 0.2353, 0.7785], ["N", 0.4238, 0.3612, 0.727], ["O", 0.692, 0.6451, 0.8615], ["Al", 0.2279, 0.5763, 0.8297], ["Ca", 0.8206, 0.5465, 0.6951], ["Al", 0.8918, 0.4582, 0.8157], ["N", 0.2799, 0.606, 0.9271], ["Al", 0.3372, 0.6311, 0.8923], ["O", 0.2599, 0.2551, 0.6588], ["Al", 0.9111, 0.6524, 0.7648], ["O", 0.9798, 0.8238, 0.8533], ["N", 0.6448, 0.9924, 0.6735], ["Ca", 0.5507, 0.7187, 0.8508], ["Ca", 0.8717, 0.5719, 0.939], ["Ca", 0.2758, 0.1128, 0.7084], ["N", 0.2085, 0.3581, 0.9608], ["O", 0.3628, 0.4751, 0.8836], ["Ca", 0.1754, 0.6229, 0.7556], ["Ca", 0.0114, 0.1301, 0.896], ["O", 0.5034, 0.029, 0.6135], ["O", 0.4133, 0.0841, 0.6732], ["O", 0.3352, 0.6027, 0.725], ["N", 0.518, 0.3257, 0.8761], ["O", 0.0049, 0.6246, 0.6575], ["Ca", 0.5926, 0.3096, 0.8153], ["N", 0.7685, 0.5147, 0.743], ["O", 0.5975, 0.6456, 0.7469], ["Al", 0.9573, 0.8896, 0.6875], ["Al", 0.6593, 0.8373, 0.6616], ["N", 0.6972, 0.3477, 0.9584], ["O", 0.7696, 0.1546, 0.8763], ["Al", 0.2809, 0.3571, 0.8505], ["N", 0.7849, 0.2854, 0.8003], ["O", 0.7771, 0.4665, 0.8415], ["Al", 0.4013, 0.159, 0.857], ["O", 0.8407, 0.5953, 0.8933], ["Ca", 0.4566, 0.5938, 0.7873], ["Al", 0.6925, 0.4834, 0.871], ["Ca", 0.5617, 0.2375, 0.6421], ["O", 0.2508, 0.4026, 0.7693], ["Al", 0.1232, 0.4352, 0.9403], ["Ca", 0.2242, 0.999, 0.6401], ["O", 0.5115, 0.1094, 0.9259], ["Al", 0.7751, 0.7798, 0.7425], ["O", 0.3519, 0.1764, 0.9625], ["Al", 0.3325, 0.6346, 0.6879], ["O", 0.1022, 0.8683, 0.6811], ["Ca", 0.83, 0.8892, 0.9458], ["O", 0.8726, 0.8896, 0.9013], ["O", 0.146, 0.8151, 0.6114], ["Al", 0.6624, 0.5184, 0.6259], ["Al", 0.32, 0.3266, 0.6243], ["Ca", 0.1292, 0.7708, 0.8776], ["Al", 0.4627, 0.9581, 0.6758], ["O", 0.5314, 0.4223, 0.7838], ["N", 0.0963, 0.2441, 0.8556], ["Al", 0.1296, 0.7216, 0.6838], ["N", 0.9978, 0.0012, 0.6131], ["O", 0.0022, 0.3977, 0.7526], ["Ca", 0.4381, 0.5517, 0.9496], ["Al", 0.9925, 0.6638, 0.6234], ["N", 0.7538, 0.9374, 0.7483], ["Al", 0.0398, 0.1663, 0.6278], ["O", 0.5981, 0.7701, 0.9634], ["O", 0.0502, 0.067, 0.6948], ["O", 0.0057, 0.321, 0.9155], ["N", 0.321, 0.824, 0.9718], ["N", 0.9592, 0.1907, 0.6573], ["Ca", 0.7727, 0.3096, 0.7539], ["Al", 0.8018, 0.1745, 0.6766], ["Ca", 0.4072, 0.6435, 0.6312], ["O", 0.648, 0.4687, 0.6606], ["Ca", 0.7276, 0.1034, 0.8287], ["Ca", 0.9774, 0.3553, 0.8703], ["O", 0.3282, 0.2353, 0.8341], ["Al", 0.5846, 0.4747, 0.7487], ["N", 0.1394, 0.3367, 0.7102], ["N", 0.6703, 0.8416, 0.6187], ["N", 0.3184, 0.7931, 0.6851], ["O", 0.7684, 0.2667, 0.6515], ["O", 0.2871, 0.6826, 0.8001], ["O", 0.1479, 0.0765, 0.7469], ["Ca", 0.0248, 0.3052, 0.7935], ["Al", 0.5257, 0.2651, 0.9439], ["Ca", 0.176, 0.8056, 0.8067], ["O", 0.9133, 0.0725, 0.8017], ["O", 0.1342, 0.7746, 0.9223], ["O", 0.2398, 0.2013, 0.9139], ["Ca", 0.7793, 0.2306, 0.9302], ["N", 0.8327, 0.6766, 0.6139], ["O", 0.047, 0.4599, 0.8276], ["Al", 0.0193, 0.4021, 0.7165], ["O", 0.8366, 0.7114, 0.9638], ["Al", 0.2087, 0.2036, 0.9501], ["O", 0.3391, 0.1855, 0.6113], ["Ca", 0.9748, 0.1209, 0.7346], ["Ca", 0.5377, 0.0343, 0.8819], ["Al", 0.1962, 0.6945, 0.9452], ["Ca", 0.7104, 0.0735, 0.6251], ["Al", 0.0779, 0.9266, 0.7668], ["O", 0.6704, 0.3821, 0.6081], ["Ca", 0.5221, 0.8965, 0.942], ["O", 0.4918, 0.8, 0.8891], ["N", 0.1632, 0.3287, 0.6113], ["Al", 0.8406, 0.8431, 0.6249], ["O", 0.7618, 0.0721, 0.9597], ["N", 0.514, 0.6858, 0.6761], ["O", 0.0582, 0.0426, 0.9599], ["Al", 0.1113, 0.2353, 0.6797], ["N", 0.4842, 0.4922, 0.6153], ["O", 0.498, 0.4035, 0.9308], ["O", 0.2372, 0.519, 0.6615], ["Al", 0.2913, 0.4199, 0.7334], ["O", 0.235, 0.6387, 0.8638], ["O", 0.2969, 0.0045, 0.8765], ["N", 0.8848, 0.811, 0.7734], ["O", 0.3479, 0.5128, 0.8299], ["Al", 0.8516, 0.7562, 0.8801], ["O", 0.1007, 0.7836, 0.7557]]}, "structure_after_r2scan": {"lattice_angstrom": [[9.567, 5.524, 0.0], [-9.567, 5.524, 0.0], [0.0, 0.0, 48.938]], "sites_fractional": [["Ga", 0.9949, 0.5014, 0.5717], ["Ga", 0.1619, 0.8338, 0.5745], ["Ga", 0.0034, 0.0017, 0.5754], ["Ga", 0.1622, 0.3307, 0.574], ["Ga", 0.3298, 0.6672, 0.565], ["Ga", 0.3327, 0.1682, 0.5737], ["Ga", 0.4958, 0.497, 0.5765], ["Ga", 0.6595, 0.8282, 0.5796], ["Ga", 0.4941, 0.0037, 0.5766], ["Ga", 0.6655, 0.3418, 0.5728], ["Ga", 0.83, 0.6672, 0.5748], ["Ga", 0.8323, 0.1675, 0.5641], ["N", 0.1642, 0.6694, 0.5591], ["N", 0.3297, 0.999, 0.5611], ["N", 0.165, 0.1659, 0.5597], ["N", 0.3309, 0.4996, 0.5601], ["N", 0.5, 0.8372, 0.5621], ["N", 0.4957, 0.3342, 0.5595], ["N", 0.6611, 0.667, 0.5619], ["N", 0.8279, 0.996, 0.5614], ["N", 0.6638, 0.1695, 0.5607], ["N", 0.8319, 0.5047, 0.5588], ["N", 0.9967, 0.8334, 0.5604], ["N", 0.9994, 0.3364, 0.5591], ["Ga", 0.1646, 0.6679, 0.5193], ["Ga", 0.3323, 0.0, 0.5212], ["Ga", 0.1665, 0.1655, 0.5206], ["Ga", 0.3341, 0.4976, 0.52], ["Ga", 0.5038, 0.8369, 0.5208], ["Ga", 0.4987, 0.3336, 0.5205], ["Ga", 0.6658, 0.6663, 0.5219], ["Ga", 0.833, 0.9958, 0.5205], ["Ga", 0.6635, 0.1675, 0.5199], ["Ga", 0.8324, 0.5014, 0.52], ["Ga", 0.9991, 0.8329, 0.521], ["Ga", 0.0027, 0.336, 0.5192], ["N", 0.0, 0.5, 0.5072], ["N", 0.1667, 0.8333, 0.5072], ["N", 0.0, 0.0, 0.5072], ["N", 0.1667, 0.3333, 0.5072], ["N", 0.3333, 0.6667, 0.5072], ["N", 0.3333, 0.1667, 0.5072], ["N", 0.5, 0.5, 0.5072], ["N", 0.6667, 0.8333, 0.5072], ["N", 0.5, 0.0, 0.5072], ["N", 0.6667, 0.3333, 0.5072], ["N", 0.8333, 0.6667, 0.5072], ["N", 0.8333, 0.1667, 0.5072], ["Ga", 0.0, 0.5, 0.4672], ["Ga", 0.1667, 0.8333, 0.4672], ["Ga", 0.0, 0.0, 0.4672], ["Ga", 0.1667, 0.3333, 0.4672], ["Ga", 0.3333, 0.6667, 0.4672], ["Ga", 0.3333, 0.1667, 0.4672], ["Ga", 0.5, 0.5, 0.4672], ["Ga", 0.6667, 0.8333, 0.4672], ["Ga", 0.5, 0.0, 0.4672], ["Ga", 0.6667, 0.3333, 0.4672], ["Ga", 0.8333, 0.6667, 0.4672], ["Ga", 0.8333, 0.1667, 0.4672], ["N", 0.1667, 0.6667, 0.4541], ["N", 0.3333, 1.0, 0.4541], ["N", 0.1667, 0.1667, 0.4541], ["N", 0.3333, 0.5, 0.4541], ["N", 0.5, 0.8333, 0.4541], ["N", 0.5, 0.3333, 0.4541], ["N", 0.6667, 0.6667, 0.4541], ["N", 0.8333, 1.0, 0.4541], ["N", 0.6667, 0.1667, 0.4541], ["N", 0.8333, 0.5, 0.4541], ["N", 0.0, 0.8333, 0.4541], ["N", 1.0, 0.3333, 0.4541], ["Ga", 0.1667, 0.6667, 0.4141], ["Ga", 0.3333, 1.0, 0.4141], ["Ga", 0.1667, 0.1667, 0.4141], ["Ga", 0.3333, 0.5, 0.4141], ["Ga", 0.5, 0.8333, 0.4141], ["Ga", 0.5, 0.3333, 0.4141], ["Ga", 0.6667, 0.6667, 0.4141], ["Ga", 0.8333, 1.0, 0.4141], ["Ga", 0.6667, 0.1667, 0.4141], ["Ga", 0.8333, 0.5, 0.4141], ["Ga", 0.0, 0.8333, 0.4141], ["Ga", 1.0, 0.3333, 0.4141], ["N", 0.0, 0.5, 0.401], ["N", 0.1667, 0.8333, 0.401], ["N", 0.0, 0.0, 0.401], ["N", 0.1667, 0.3333, 0.401], ["N", 0.3333, 0.6667, 0.401], ["N", 0.3333, 0.1667, 0.401], ["N", 0.5, 0.5, 0.401], ["N", 0.6667, 0.8333, 0.401], ["N", 0.5, 0.0, 0.401], ["N", 0.6667, 0.3333, 0.401], ["N", 0.8333, 0.6667, 0.401], ["N", 0.8333, 0.1667, 0.401], ["Ga", 0.0, 0.5, 0.361], ["Ga", 0.1667, 0.8333, 0.361], ["Ga", 0.0, 0.0, 0.361], ["Ga", 0.1667, 0.3333, 0.361], ["Ga", 0.3333, 0.6667, 0.361], ["Ga", 0.3333, 0.1667, 0.361], ["Ga", 0.5, 0.5, 0.361], ["Ga", 0.6667, 0.8333, 0.361], ["Ga", 0.5, 0.0, 0.361], ["Ga", 0.6667, 0.3333, 0.361], ["Ga", 0.8333, 0.6667, 0.361], ["Ga", 0.8333, 0.1667, 0.361], ["N", 0.1667, 0.6667, 0.348], ["N", 0.3333, 1.0, 0.348], ["N", 0.1667, 0.1667, 0.348], ["N", 0.3333, 0.5, 0.348], ["N", 0.5, 0.8333, 0.348], ["N", 0.5, 0.3333, 0.348], ["N", 0.6667, 0.6667, 0.348], ["N", 0.8333, 1.0, 0.348], ["N", 0.6667, 0.1667, 0.348], ["N", 0.8333, 0.5, 0.348], ["N", 0.0, 0.8333, 0.348], ["N", 1.0, 0.3333, 0.348], ["H", 0.3333, 1.0, 0.3271], ["H", 0.1667, 0.1667, 0.3271], ["H", 0.3333, 0.5, 0.3271], ["H", 0.5, 0.8333, 0.3271], ["H", 0.6667, 0.6667, 0.3271], ["H", 0.6667, 0.1667, 0.3271], ["H", 0.8333, 0.5, 0.3271], ["H", 0.0, 0.8333, 0.3271], ["H", 1.0, 0.3333, 0.3271], ["Ga", 0.0035, 0.4971, 0.9976], ["Ga", 0.1835, 0.8293, 0.0004], ["Ga", 0.0142, 0.0039, 0.9985], ["Ga", 0.1675, 0.3366, 0.9983], ["Ga", 0.3323, 0.6858, 0.0005], ["Ga", 0.3388, 0.1685, 0.0015], ["Ga", 0.5036, 0.5008, 0.0092], ["Ga", 0.6591, 0.8221, 0.9993], ["Ga", 0.491, 0.9911, 0.002], ["Ga", 0.6795, 0.3363, 0.9961], ["Ga", 0.8405, 0.6703, 0.9996], ["Ga", 0.8201, 0.145, 0.9956], ["N", 0.1614, 0.6584, 0.0159], ["N", 0.3352, 0.004, 0.0147], ["N", 0.1739, 0.1728, 0.0132], ["N", 0.3373, 0.511, 0.0119], ["N", 0.5055, 0.8356, 0.0149], ["N", 0.5069, 0.334, 0.0131], ["N", 0.672, 0.6665, 0.0146], ["N", 0.836, 0.9884, 0.011], ["N", 0.6637, 0.1605, 0.0116], ["N", 0.8386, 0.5016, 0.0123], ["N", 0.0147, 0.8373, 0.0117], ["N", 0.9915, 0.3209, 0.0108], ["Ga", 0.1647, 0.665, 0.0541], ["Ga", 0.3331, 0.9999, 0.054], ["Ga", 0.1668, 0.1673, 0.0528], ["Ga", 0.3306, 0.5015, 0.0532], ["Ga", 0.501, 0.8336, 0.054], ["Ga", 0.5017, 0.3308, 0.0536], ["Ga", 0.6703, 0.6697, 0.0542], ["Ga", 0.8342, 0.9994, 0.0516], ["Ga", 0.6673, 0.1663, 0.0519], ["Ga", 0.8347, 0.5002, 0.0519], ["Ga", 0.0028, 0.8345, 0.052], ["Ga", 0.9974, 0.3314, 0.0512], ["N", 0.0, 0.5, 0.0661], ["N", 0.1667, 0.8333, 0.0661], ["N", 0.0, 0.0, 0.0661], ["N", 0.1667, 0.3333, 0.0661], ["N", 0.3333, 0.6667, 0.0661], ["N", 0.3333, 0.1667, 0.0661], ["N", 0.5, 0.5, 0.0661], ["N", 0.6667, 0.8333, 0.0661], ["N", 0.5, 0.0, 0.0661], ["N", 0.6667, 0.3333, 0.0661], ["N", 0.8333, 0.6667, 0.0661], ["N", 0.8333, 0.1667, 0.0661], ["Ga", 0.0, 0.5, 0.1061], ["Ga", 0.1667, 0.8333, 0.1061], ["Ga", 0.0, 0.0, 0.1061], ["Ga", 0.1667, 0.3333, 0.1061], ["Ga", 0.3333, 0.6667, 0.1061], ["Ga", 0.3333, 0.1667, 0.1061], ["Ga", 0.5, 0.5, 0.1061], ["Ga", 0.6667, 0.8333, 0.1061], ["Ga", 0.5, 0.0, 0.1061], ["Ga", 0.6667, 0.3333, 0.1061], ["Ga", 0.8333, 0.6667, 0.1061], ["Ga", 0.8333, 0.1667, 0.1061], ["N", 0.1667, 0.6667, 0.1192], ["N", 0.3333, 1.0, 0.1192], ["N", 0.1667, 0.1667, 0.1192], ["N", 0.3333, 0.5, 0.1192], ["N", 0.5, 0.8333, 0.1192], ["N", 0.5, 0.3333, 0.1192], ["N", 0.6667, 0.6667, 0.1192], ["N", 0.8333, 1.0, 0.1192], ["N", 0.6667, 0.1667, 0.1192], ["N", 0.8333, 0.5, 0.1192], ["N", 0.0, 0.8333, 0.1192], ["N", 1.0, 0.3333, 0.1192], ["Ga", 0.1667, 0.6667, 0.1592], ["Ga", 0.3333, 1.0, 0.1592], ["Ga", 0.1667, 0.1667, 0.1592], ["Ga", 0.3333, 0.5, 0.1592], ["Ga", 0.5, 0.8333, 0.1592], ["Ga", 0.5, 0.3333, 0.1592], ["Ga", 0.6667, 0.6667, 0.1592], ["Ga", 0.8333, 1.0, 0.1592], ["Ga", 0.6667, 0.1667, 0.1592], ["Ga", 0.8333, 0.5, 0.1592], ["Ga", 0.0, 0.8333, 0.1592], ["Ga", 1.0, 0.3333, 0.1592], ["N", 0.0, 0.5, 0.1723], ["N", 0.1667, 0.8333, 0.1723], ["N", 0.0, 0.0, 0.1723], ["N", 0.1667, 0.3333, 0.1723], ["N", 0.3333, 0.6667, 0.1723], ["N", 0.3333, 0.1667, 0.1723], ["N", 0.5, 0.5, 0.1723], ["N", 0.6667, 0.8333, 0.1723], ["N", 0.5, 0.0, 0.1723], ["N", 0.6667, 0.3333, 0.1723], ["N", 0.8333, 0.6667, 0.1723], ["N", 0.8333, 0.1667, 0.1723], ["Ga", 0.0, 0.5, 0.2123], ["Ga", 0.1667, 0.8333, 0.2123], ["Ga", 0.0, 0.0, 0.2123], ["Ga", 0.1667, 0.3333, 0.2123], ["Ga", 0.3333, 0.6667, 0.2123], ["Ga", 0.3333, 0.1667, 0.2123], ["Ga", 0.5, 0.5, 0.2123], ["Ga", 0.6667, 0.8333, 0.2123], ["Ga", 0.5, 0.0, 0.2123], ["Ga", 0.6667, 0.3333, 0.2123], ["Ga", 0.8333, 0.6667, 0.2123], ["Ga", 0.8333, 0.1667, 0.2123], ["N", 0.1667, 0.6667, 0.2254], ["N", 0.3333, 1.0, 0.2254], ["N", 0.1667, 0.1667, 0.2254], ["N", 0.3333, 0.5, 0.2254], ["N", 0.5, 0.8333, 0.2254], ["N", 0.5, 0.3333, 0.2254], ["N", 0.6667, 0.6667, 0.2254], ["N", 0.8333, 1.0, 0.2254], ["N", 0.6667, 0.1667, 0.2254], ["N", 0.8333, 0.5, 0.2254], ["N", 0.0, 0.8333, 0.2254], ["N", 1.0, 0.3333, 0.2254], ["H", 0.3333, 1.0, 0.2462], ["H", 0.1667, 0.1667, 0.2462], ["H", 0.3333, 0.5, 0.2462], ["H", 0.5, 0.8333, 0.2462], ["H", 0.6667, 0.6667, 0.2462], ["H", 0.6667, 0.1667, 0.2462], ["H", 0.8333, 0.5, 0.2462], ["H", 0.0, 0.8333, 0.2462], ["H", 1.0, 0.3333, 0.2462], ["Ca", 0.0166, 0.4192, 0.6453], ["Ca", 0.0636, 0.0328, 0.8326], ["Al", 0.398, 0.3388, 0.9003], ["O", 0.6546, 0.7862, 0.8105], ["Ca", 0.807, 0.6711, 0.8191], ["O", 0.8259, 0.8431, 0.6618], ["O", 0.8434, 0.2533, 0.7088], ["O", 0.9994, 0.522, 0.6079], ["O", 0.0477, 0.5598, 0.7074], ["Al", 0.7844, 0.8977, 0.7853], ["N", 0.9479, 0.5998, 0.7979], ["Ca", 0.2617, 0.9968, 0.9228], ["Ca", 0.4638, 0.4474, 0.6834], ["Ca", 0.5463, 0.7929, 0.7237], ["O", 0.843, 0.7537, 0.7121], ["O", 0.1667, 0.9817, 0.7976], ["O", 0.5062, 0.0936, 0.8397], ["N", 0.0465, 0.5253, 0.9604], ["Ca", 0.3007, 0.2192, 0.7794], ["N", 0.416, 0.3433, 0.7277], ["O", 0.6848, 0.6275, 0.8617], ["Al", 0.2214, 0.5612, 0.8301], ["Ca", 0.8146, 0.5289, 0.696], ["Al", 0.8851, 0.4401, 0.8157], ["N", 0.2771, 0.6013, 0.9276], ["Al", 0.3309, 0.6181, 0.8925], ["O", 0.2391, 0.2354, 0.6571], ["Al", 0.9037, 0.6357, 0.7647], ["O", 0.9732, 0.8044, 0.8531], ["N", 0.6401, 0.9839, 0.6743], ["Ca", 0.542, 0.6993, 0.8509], ["Ca", 0.8685, 0.5615, 0.9389], ["Ca", 0.2652, 0.0967, 0.7097], ["N", 0.2065, 0.3523, 0.9609], ["O", 0.3574, 0.464, 0.8845], ["Ca", 0.1685, 0.6082, 0.7571], ["Ca", 0.9977, 0.1189, 0.8959], ["O", 0.5116, 0.0293, 0.6131], ["O", 0.4083, 0.0741, 0.6733], ["O", 0.3284, 0.586, 0.7259], ["N", 0.5113, 0.3094, 0.8768], ["O", 0.004, 0.6211, 0.6581], ["Ca", 0.5893, 0.2917, 0.815], ["N", 0.7613, 0.4962, 0.7433], ["O", 0.5902, 0.6283, 0.7474], ["Al", 0.9502, 0.875, 0.6883], ["Al", 0.655, 0.8291, 0.663], ["N", 0.6928, 0.3375, 0.9586], ["O", 0.7656, 0.1371, 0.879], ["Al", 0.2708, 0.3401, 0.8504], ["N", 0.7801, 0.2657, 0.8009], ["O", 0.7714, 0.4469, 0.8421], ["Al", 0.395, 0.1451, 0.857], ["O", 0.8336, 0.5783, 0.8934], ["Ca", 0.4503, 0.5774, 0.7878], ["Al", 0.6852, 0.4661, 0.871], ["Ca", 0.5588, 0.2277, 0.642], ["O", 0.244, 0.3853, 0.7702], ["Al", 0.1201, 0.43, 0.9404], ["Ca", 0.2194, 0.9945, 0.6415], ["O", 0.5045, 0.0957, 0.9265], ["Al", 0.7669, 0.7645, 0.7428], ["O", 0.3466, 0.1673, 0.9626], ["Al", 0.3278, 0.6255, 0.6891], ["O", 0.1, 0.8607, 0.6824], ["Ca", 0.8272, 0.8781, 0.9452], ["O", 0.8689, 0.8739, 0.9011], ["O", 0.1428, 0.813, 0.6119], ["Al", 0.6602, 0.5113, 0.6265], ["Al", 0.3169, 0.3197, 0.6239], ["Ca", 0.124, 0.7574, 0.8779], ["Al", 0.4579, 0.949, 0.6773], ["O", 0.5262, 0.4068, 0.7845], ["N", 0.0867, 0.2301, 0.8561], ["Al", 0.1267, 0.7134, 0.6853], ["N", 0.9936, 0.9969, 0.6137], ["O", 0.9989, 0.3816, 0.7531], ["Ca", 0.4361, 0.5438, 0.9478], ["Al", 0.9911, 0.6599, 0.6241], ["N", 0.7447, 0.9212, 0.7492], ["Al", 0.0453, 0.1635, 0.6294], ["O", 0.5941, 0.7616, 0.9637], ["O", 0.0395, 0.052, 0.6959], ["O", 0.0007, 0.3172, 0.916], ["N", 0.3188, 0.8185, 0.9722], ["N", 0.9523, 0.1816, 0.6575], ["Ca", 0.7701, 0.2948, 0.7544], ["Al", 0.7966, 0.1662, 0.6774], ["Ca", 0.4071, 0.636, 0.6324], ["O", 0.6421, 0.4585, 0.661], ["Ca", 0.7225, 0.0831, 0.8286], ["Ca", 0.9675, 0.3438, 0.8703], ["O", 0.3195, 0.2192, 0.8345], ["Al", 0.5781, 0.4573, 0.7491], ["N", 0.1347, 0.3225, 0.7105], ["N", 0.666, 0.833, 0.6192], ["N", 0.3164, 0.7865, 0.6886], ["O", 0.765, 0.2614, 0.6527], ["O", 0.2806, 0.67, 0.8012], ["O", 0.1379, 0.0617, 0.7479], ["Ca", 0.017, 0.2865, 0.7946], ["Al", 0.5209, 0.2533, 0.9438], ["Ca", 0.1631, 0.7868, 0.8075], ["O", 0.9018, 0.0512, 0.8032], ["O", 0.1288, 0.7666, 0.9229], ["O", 0.2326, 0.1911, 0.914], ["Ca", 0.7723, 0.2171, 0.9295], ["N", 0.8305, 0.6716, 0.6146], ["O", 0.0411, 0.4454, 0.828], ["Al", 0.0163, 0.39, 0.7171], ["O", 0.8359, 0.7031, 0.9638], ["Al", 0.2043, 0.1961, 0.9499], ["O", 0.3367, 0.1786, 0.6114], ["Ca", 0.9657, 0.1079, 0.7357], ["Ca", 0.5319, 0.0208, 0.8819], ["Al", 0.1924, 0.6886, 0.9456], ["Ca", 0.7167, 0.069, 0.6262], ["Al", 0.0695, 0.9104, 0.7673], ["O", 0.6693, 0.3769, 0.6084], ["Ca", 0.5124, 0.8809, 0.9404], ["O", 0.4861, 0.7866, 0.8896], ["N", 0.1615, 0.325, 0.6114], ["Al", 0.837, 0.8377, 0.6256], ["O", 0.7582, 0.0649, 0.9606], ["N", 0.5099, 0.6763, 0.6772], ["O", 0.0527, 0.0371, 0.9605], ["Al", 0.0989, 0.2177, 0.6806], ["N", 0.4823, 0.4848, 0.6156], ["O", 0.4916, 0.3905, 0.931], ["O", 0.2339, 0.5183, 0.6617], ["Al", 0.2846, 0.4033, 0.7342], ["O", 0.2276, 0.6244, 0.8643], ["O", 0.291, 0.9911, 0.8768], ["N", 0.8763, 0.7934, 0.7738], ["O", 0.3411, 0.4976, 0.8306], ["Al", 0.8453, 0.7391, 0.8798], ["O", 0.094, 0.7691, 0.7561]]}, "definitions": "The barrier for holes is the channel's valence edge less the insulator's, and that for electrons is the insulator's conduction edge less the channel's. By our own rule, the glass's valence edge passes over one filled level for every 20 anions, which in oxides usually puts it 0.2 to 0.7 eV under the highest, and with nitrogen can put it further. Its conduction edge passes over up to as many empty levels that are spread over fewer than ten atoms.", "run_times": ["r²SCAN and HSE06 on the channel's crystal (4 atoms): 11 s on 16 vCPUs (Intel Xeon).", "melt, quench and vibrations of the glass with PET-MAD, 6 runs (121 atoms): 930 to 2,177 s each on 4 vCPUs (AMD EPYC, Intel Xeon).", "r²SCAN relaxation of the glass in the DFT code, 6 runs (121 atoms): 100 to 358 s each on 16 vCPUs (AMD EPYC, Intel Xeon).", "levels of the glass in the DFT code, once with HSE06 and twice with dielectric-dependent PBE0, 6 runs (121 atoms): 218 to 533 s each on 16 vCPUs (AMD EPYC, Intel Xeon).", "melt and quench of the insulator on the channel with PET-MAD, 10 runs (305 atoms): 1,135 to 1,772 s each on 16 vCPUs (AMD EPYC, Intel Xeon).", "r²SCAN relaxation of the stack in the DFT code, 10 runs (395 atoms): 508 to 1,589 s each on 16 vCPUs (AMD EPYC, Intel Xeon)."]}